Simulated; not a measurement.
{"formula": "Sc5Ga3", "space_group": "C2/m", "property": "orbital make-up of the electronic states", "method": {"name": "r²SCAN, with Löwdin's projections of the states", "program": "our DFT code", "known_error": "In our tests on 61 crystals, our DFT code and VASP agreed within 0.05 eV on a centre and 1 point on a share nine times in ten, but another choice of orbitals often changes a share by 10 to 60% of itself, and typically moves a centre by 0.1 eV, or by 0.3 for an early metal's d and 0.7 for a metal's p."}, "notes": ["Our DFT code projects the states on free atoms' orbitals, made orthogonal by Löwdin's method, and our own script averages over energy, so counts and shares are approximate.", "A shell's centre is the mean energy of the middle 80% of its filled states, over all its element's atoms, and its marks are the means around their 10% and 90% points. Its count includes its share of the bonds, so a formally empty shell has one too.", "Energies are from the Fermi level, and states are counted down to −17 eV. A shell may have gaps between its marks, so its centre is a mean and needn't be a level. Weight in a distant band can pull a mark far out, and the centre too.", "Densities of states are of both spins, and are converged to about 5%, except beside narrow peaks and in dips. Those at the Fermi level are averaged over about 0.1 eV, so beside a steep edge they take in its tail.", "The rest of the states lies in shells that aren't named, such as most elements' outer s, or in no orbital, as between the atoms. Most metals' empty p shells aren't projected on, so their neighbours' counts and shares take in part of that weight.", "The d shell of Sc is wide enough to take in part of the neighbours' states, so its weight in the filled states and at the Fermi level can be too high."], "caution": "The crystal's structure or ground state is in some doubt; see the notes after the results.", "values": {"filled_shells": {"Sc 3d": {"electrons_per_atom": 1.7, "centre_eV": -1.16, "lower_mark_eV": -4.3, "upper_mark_eV": -0.2}, "Ga 4s": {"electrons_per_atom": 1.3, "centre_eV": -6.18, "lower_mark_eV": -7.6, "upper_mark_eV": -3.5}, "Ga 4p": {"electrons_per_atom": 2.8, "centre_eV": -1.66, "lower_mark_eV": -4.2, "upper_mark_eV": -0.5}}, "states_at_the_fermi_level_per_eV_per_atom": 0.8, "mean_states_per_eV_per_atom_in_ranges_from_the_fermi_level": {"−1.5 to 0 eV": 0.94, "−0.3 to 0 eV": 0.72, "0 to 0.3 eV": 0.78, "0 to 1.5 eV": 0.88}, "shares_at_the_fermi_level_percent": {"Sc 3d": 73, "Ga 4p": 20, "Ga 4s": 1, "the rest": 6}, "states_at_the_fermi_level_per_eV_per_atom_of_its_element": {"Sc 3d": 0.94, "Ga 4s": 0.019, "Ga 4p": 0.42}}, "structure": {"cell": {"a": 8.053, "b": 13.935, "c": 5.958, "beta": 91.52}, "sites": [["Sc", "4g", 0, 0.1499, 0], ["Sc", "4h", 0, 0.1825, 0.5], ["Sc", "4i", 0.2667, 0, 0.2634], ["Sc", "8j", 0.1236, 0.3798, 0.2415], ["Ga", "4i", 0.0943, 0, 0.6961], ["Ga", "8j", 0.2, 0.2989, 0.783]], "relaxed_in": "r²SCAN", "starting_structure": "a calculated one from the Materials Project"}, "ground_state": {"method": "r²SCAN", "program": "our DFT code", "energy_above_hull_meV_per_atom": 9, "magnetic_order": "ferromagnetic", "kind_of_order_is_decided_in_this_method": false}, "notes_on_the_results": {"notes": ["Within 1.5 eV of the Fermi level the density of states, per eV and atom and averaged over about 0.1 eV, is highest (1.39) at −0.60 eV. It stays above half of that from −1.18 to −0.23 eV. Within 1.5 eV of the Fermi level it is lowest (0.57) at −1.30 eV.", "The remaining notes are on the crystal's structure and ground state.", "DFT often gives a metal weak moments that the real one lacks, so this one's may not be real."]}, "run_times": {"this_property": ["Our DFT code, r²SCAN single point with density of states (16 atoms, 150 k-points, 1,100-point k-mesh for the density of states, spin-polarised): 2.1 min on 16 vCPUs (AMD EPYC)."]}}